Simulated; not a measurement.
{"formula": "KMg4Sb3", "space_group": "P4/mmm", "property": "effective masses", "method": {"name": "r²SCAN+rVV10 without spin–orbit coupling or phonons, as the bare bands' conductivity masses, averaged over each edge's carriers at 300 K", "program": "The DFT code and BoltzTraP2 26.3.1", "known_error": "In our tests against HSE06 with spin–orbit coupling, r²SCAN's mean masses were 8% off for the electrons of 12 semiconductors and 13% off for the holes of nine, which were mostly too light."}, "notes": ["A carrier's mass is the harmonic mean over directions.", "The distance to the next band is the least at one k-point, among the states within 0.1 eV of the edge.", "Spin–orbit coupling on its heavy atoms can change the masses markedly.", "Coordinates of k are in the reciprocal axes of the conventional cell.", "The remaining notes are on the crystal's structure and ground state.", "Without spin–orbit coupling, a narrow gap in r²SCAN+rVV10 of a compound of Sb, Te, Hg or Tl can be too wide as well as too narrow."], "values": {"electron_mass_mₑ": 0.41, "electron_masses_by_direction_mₑ": {"in the ab plane": 0.33, "along c": 0.74}, "electron_density_of_states_mass_mₑ": 0.42, "effective_density_of_conduction_states_at_300_K_per_cm3": 6.9e+18, "conduction_bottom_at": "M", "distance_to_the_next_conduction_band_eV": 0.88, "hole_mass_mₑ": 0.55, "hole_masses_by_direction_mₑ": {"in the ab plane": 0.92, "along c": 0.3}, "hole_density_of_states_mass_mₑ": 1.4, "effective_density_of_valence_states_at_300_K_per_cm3": 4.2e+19, "valence_top_at": "near k = (0.1, 0.1, 0)", "distance_to_the_next_valence_band_eV": 0.18}, "structure": {"cell": {"a": 4.672, "c": 11.01}, "sites": [["K", "1a", 0, 0, 0], ["Mg", "4i", 0, 0.5, 0.334], ["Sb", "1b", 0, 0, 0.5], ["Sb", "2h", 0.5, 0.5, 0.192]], "relaxed_in": "r²SCAN+rVV10", "starting_structure": "a calculated one from the Alexandria database"}, "ground_state": {"method": "r²SCAN+rVV10", "program": "dft", "energy_above_hull_meV_per_atom": 8, "magnetic_order": "none"}, "run_times": {"this_property": ["r²SCAN+rVV10 single point with band energies, 2 runs (8 atoms, 100 k-points): 8 s (bands at 1 k-point) and 22 s (bands at 40 k-points) on 4 vCPUs (Intel Xeon).", "r²SCAN+rVV10 single point with band energies, 5 runs (8 atoms, 100 k-points): from 5 s (bands at 175 k-points) to 25 s (bands at 320 k-points) on 16 vCPUs, summing to 54 s.", "BoltzTraP2, band interpolation and Boltzmann transport (8 atoms, 5 bands, 504 irreducible k-points): 19 s on 4 vCPUs (AMD EPYC).", "Together these used 18 vCPU-minutes."]}}